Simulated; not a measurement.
{"material": "amorphous Ag₁₈Te₈₂", "nominal_atomic_percent": {"Ag": 18.0, "Te": 82.0}, "how_its_cells_were_made": "The learned potential PET-MAD-S 1.6 cooled 6 melts of about 100 atoms (starting temperature 800 to 900 K) at 6.6 to 7.4 K/ps, under 1 GPa and with its pressure corrected to DFT's, to 45% of their starting temperature, and then to 300 K in a few ps. VASP, in r²SCAN+rVV10 without spin, then relaxed each glass's atoms and volume at 0 K. The melts were cooled under a load, which was chosen to bring six trial glasses near their measured densities. So fast a quench leaves more disorder than a real glass has, and the composition may really crystallise or unmix.", "cell": "Number 4 of 6. One cell's values scatter about the glass's.", "atoms_in_the_cell": {"Ag": 18, "Te": 82}, "structure": {"method": "A learned potential's quench, last relaxed in r²SCAN+rVV10 by our DFT code.", "cubic_cell_side_angstrom": 14.714, "positions_angstrom": {"Ag": [[4.6, 5.08, 1.67], [11.05, 2.67, 12.27], [5.0, 12.67, 2.49], [9.06, 12.06, 5.43], [6.96, 7.42, 9.68], [10.06, 1.36, 1.83], [7.82, 0.89, 10.48], [13.49, 13.54, 9.12], [0.85, 8.68, 11.13], [11.44, 6.52, 7.41], [9.79, 11.42, 8.24], [1.19, 7.96, 7.53], [6.52, 11.01, 4.69], [13.04, 5.07, 3.23], [5.85, 13.45, 10.24], [8.52, 8.47, 3.26], [12.06, 8.75, 10.99], [1.18, 2.11, 4.85]], "Te": [[0.96, 10.16, 3.65], [6.05, 5.58, 14.0], [13.03, 12.68, 6.44], [5.77, 0.52, 1.04], [11.23, 11.69, 3.35], [8.33, 2.31, 13.1], [7.31, 1.89, 5.05], [9.35, 5.3, 0.77], [1.95, 6.04, 11.53], [4.29, 4.63, 7.17], [10.16, 5.36, 10.39], [3.25, 10.47, 5.35], [11.73, 3.68, 1.09], [3.76, 2.18, 1.8], [0.26, 1.9, 11.46], [4.27, 3.62, 9.92], [1.39, 4.4, 6.77], [5.71, 8.86, 2.98], [5.7, 1.07, 8.73], [13.72, 7.34, 9.21], [12.93, 4.52, 13.17], [11.44, 8.96, 0.49], [8.72, 5.84, 6.79], [13.19, 14.51, 2.51], [0.81, 3.9, 2.59], [4.2, 2.75, 12.97], [4.07, 1.75, 4.64], [9.06, 10.78, 1.72], [3.9, 13.64, 4.89], [0.38, 9.26, 13.94], [5.73, 10.58, 0.82], [4.93, 13.15, 12.84], [0.68, 12.56, 12.62], [12.39, 10.41, 8.0], [8.32, 14.26, 13.32], [8.92, 10.95, 12.5], [13.07, 4.65, 6.04], [6.92, 4.71, 10.38], [14.34, 1.76, 0.86], [7.31, 14.35, 6.81], [2.82, 13.16, 8.83], [10.6, 13.94, 0.21], [10.46, 13.85, 6.9], [1.46, 11.11, 7.53], [12.98, 1.94, 5.22], [14.41, 11.2, 10.34], [6.1, 8.18, 7.12], [7.86, 3.48, 7.94], [14.25, 4.83, 10.36], [4.21, 7.48, 13.26], [10.39, 1.57, 9.76], [13.28, 10.85, 1.4], [11.68, 10.84, 12.7], [7.79, 12.97, 3.08], [11.36, 7.32, 2.97], [2.95, 11.23, 13.66], [0.11, 7.87, 4.99], [1.96, 0.88, 7.67], [9.76, 7.97, 9.35], [2.01, 4.46, 13.82], [5.8, 9.13, 11.57], [7.49, 11.26, 9.68], [2.36, 12.8, 1.57], [11.76, 8.71, 5.54], [8.94, 9.34, 5.98], [3.41, 9.76, 10.14], [8.64, 5.7, 3.58], [14.2, 1.42, 8.79], [11.02, 6.59, 12.76], [5.67, 10.92, 7.41], [2.75, 0.37, 12.17], [12.49, 0.27, 13.04], [0.42, 6.88, 0.7], [6.07, 4.8, 4.09], [8.31, 8.39, 13.45], [10.14, 2.15, 4.45], [1.05, 14.07, 3.92], [2.33, 5.96, 4.23], [2.95, 7.47, 1.87], [3.64, 7.39, 8.6], [11.22, 13.79, 10.77], [7.63, 2.73, 1.15]]}}, "density": {"method": "The volume that VASP's r²SCAN+rVV10 gave after the learned potential's quench.", "known_error": "It was about 4% under the measured density in 32 chalcogenide glasses and films.", "g_per_cm3": 6.47}, "thermal_conductivity": {"method": "Calculated by the harmonic theory of Allen and Feldman, in r²SCAN+rVV10 without spin, by our plane-wave PAW DFT code. That relaxed the cell's atoms again at its volume, to 0.003 eV/Å, and found its force constants by perturbation theory, at 420 eV and Γ. They were interpolated to 4×4×4 wavevectors. The long-ranged forces of the Born charges are left out in this cell, where the filled and empty levels at that k-point, which may be a defect's, lie within 0.5 eV, and the levels there are smeared by 0.05 eV. A mode's diffusivity sums its couplings to the others by the heat flux, and we gave that sum's delta function a Gaussian's standard deviation of 0.26 meV, which is four spacings of the lower half of the modes. The modes have Bose–Einstein statistics, and the structure is frozen at every temperature. Anharmonicity, the long free paths of sound waves, any electrons' heat and a film's interfaces are left out.", "known_error": "It usually reads low, and it failed its check on changes. For about 35 chalcogenide glasses and films at room temperature, it gave a median of about 0.75 of the measured value, and 0.6 to 1.15 for eight in ten. Most bulk selenides read about 0.7, as did Ge₂Sb₂Te₅, the best-measured film, while one laboratory's films and two Te-rich glasses mostly read high. It followed the changes among bulk Ge–Ga–Se glasses, but among like tellurides it did worse than assuming none. Other temperatures are unchecked, and many such glasses soften or crystallise below 600 K.", "at_300_k_w_per_m_k": 0.167, "along_x_y_and_z_at_300_k_w_per_m_k": [0.186, 0.155, 0.158], "by_temperature_w_per_m_k": {"100 K": 0.156, "150 K": 0.163, "200 K": 0.165, "250 K": 0.166, "300 K": 0.167, "400 K": 0.167, "500 K": 0.167, "600 K": 0.168}}, "run_times": ["r²SCAN+rVV10 relaxation, perturbation theory and Allen–Feldman sums in our DFT code (100 atoms): 4,352 s on 16 vCPUs (AMD EPYC)."]}